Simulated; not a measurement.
{"formula": "Ta2RuPt", "space_group": "C2/m", "property": "electric field gradients and quadrupole couplings", "method": {"name": "r²SCAN", "program": "dft", "known_error": "These runs use's own PAW data, which differ from the ground state's."}, "notes": ["The gradients are for atoms at rest. Vzz is the tensor's principal value of largest size. A coupling is the size of eQVzz/h, for the isotope's tabulated quadrupole moment Q (Stone, IAEA, INDC(NDS)-0833, 2021).", "Spin–orbit coupling is left out, which can move the gradients at and beside Ta and Pt. In our tests it moved some heavy elements' by next to nothing, and Bi's in Bi₂Se₃ by over half.", "We haven't compared a gradient at Pt with measurement, so the known error doesn't cover it."], "caution": "Some of these results are doubtful; see the notes after them.", "values": {"sites": {"Ta": {"Vzz_1e21_V_per_m2": 8.6, "asymmetry": 0.64, "isotope": "181Ta", "quadrupole_coupling_size_MHz": 659, "highest_NQR_line_MHz": 135}, "Ru": {"Vzz_1e21_V_per_m2": 6.05, "asymmetry": 0.2, "isotope": "101Ru", "quadrupole_coupling_size_MHz": 67.3, "highest_NQR_line_MHz": 20.0}, "Pt": {"Vzz_1e21_V_per_m2": -8.5, "asymmetry": 0.45, "Vzz_axis": "along b (towards a neighbouring Ru)"}}}, "structure": {"cell": {"a": 9.311, "b": 5.705, "c": 4.843, "beta": 92.44}, "sites": [["Ta", "8j", 0.1281, 0.248, 0.2972], ["Ru", "4i", 0.1181, 0, 0.7829], ["Pt", "4i", 0.375, 0, 0.1801]], "relaxed_in": "r²SCAN", "starting_structure": "a calculated one from the Alexandria database"}, "ground_state": {"method": "r²SCAN", "program": "dft", "energy_above_hull_meV_per_atom": 71, "magnetic_order": "none"}, "notes_on_the_results": {"notes": ["By Löwdin's projections in the DFT code, Pt's d orbitals hold 8.80 electrons, and dxy + dx²−y² − (dxz + dyz)/2 − dz² is 0.00, with z along the axis of Vzz. These counts move charge from anions to cations, so they compare only between sites with like neighbours, and to about 0.03 electron. A positive imbalance makes Vzz more positive, but uneven p orbitals, which aren't counted, often outweigh it.", "The gradient at Pt is what is left of large parts that cancel.", "At Ta and Ru, a coarser mesh of k-points may change the gradient by up to a quarter, or by 0.04 × 10²¹ V/m² where it is small."]}, "run_times": {"this_property": ["r²SCAN single point with electric field gradients (8 atoms, 3,240 k-points): 97 s on 16 vCPUs (Intel Xeon).", "r²SCAN single point with electric field gradients on a coarser k-mesh as a check (8 atoms, 1,584 k-points): 3.7 min on 4 vCPUs (Intel Xeon).", "r²SCAN single point (8 atoms, 672 k-points): 22 s on 16 vCPUs (Intel Xeon).", "Together these used 47 vCPU-minutes."]}}